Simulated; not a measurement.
{"formula": "Sr2IrNbO6", "space_group": "C2/m", "property": "refractive index and optical absorption", "method": {"name": "r²SCAN by independent particles, moved to HSE06's gap, without excitons, local fields, phonons or spin–orbit coupling", "program": "dft", "known_error": "In our tests on 54 crystals with direct gaps over 1.2 eV, it missed the refractive index measured below the gap by 3% on average, while Abbe numbers were about a quarter too high, and absorption near the edge was often only half the measured."}, "notes": ["If p, d or f levels of Ir form a band edge, spin–orbit coupling mixes them, which can brighten a weak or forbidden transition, though not one that parity forbids, and can shrink the spread between polarisations.", "If this gap lies between the filled and the empty d levels of Ir, excitations within that shell can absorb light far below it.", "The onsets share the error of HSE06's gap. We have no test on such crystals, and in our tests on nine compounds of Pd, Pt or Ir without moments, none an oxide, fluoride or chloride, HSE06 missed the measured gap by 0.3 eV on average, either way.", "Coordinates of k are in the reciprocal axes of the conventional cell.", "The remaining notes are on the crystal's structure and ground state.", "In our tests on compounds of Rh, Ir, Pd, Pt or Au with oxygen or a halogen, the gap in r²SCAN was typically 30 to 50% narrower than HSE06's, which may itself be too wide.", "With spin–orbit coupling a gap in r²SCAN is usually too narrow, so it needn't be nearer the real one than the gap without."], "caution": "Some of these results are doubtful; see the notes after them.", "values": {"refractive_index_at_long_wavelengths": 2.39, "electronic_permittivity": 5.71, "refractive_index_at_589_nm": 2.54, "refractive_index_at_589_nm_by_polarisation": {"along b": 2.53, "nearly perpendicular to the bc plane": 2.53, "at 3° from c": 2.55}, "birefringence_at_long_wavelengths": 0.016, "birefringence_at_589_nm": 0.016, "abbe_number": 11, "onset_of_direct_absorption_at_1_per_μm_eV": 3.12, "onset_above_band_gap_eV": 0.39, "onset_of_direct_absorption_at_10_per_μm_eV": 3.61, "direct_absorption_at_589_nm_per_μm": 0, "efficiency_of_an_ideal_solar_cell_0.5_μm_thick_by_direct_absorption_percent": 3.6}, "structure": {"cell": {"a": 9.752, "b": 5.603, "c": 5.676, "beta": 125.58}, "sites": [["Sr", "4i", 0.2512, 0, 0.7482], ["Ir", "2a", 0, 0, 0], ["Nb", "2d", 0, 0.5, 0.5], ["O", "4i", 0.2538, 0, 0.1992], ["O", "8j", 0.0286, 0.2524, 0.2833]], "relaxed_in": "r²SCAN", "starting_structure": "a calculated one, made by putting other elements into a structure from the Materials Project or the Crystallography Open Database and relaxing it with the learned potential PET-OMat"}, "ground_state": {"method": "r²SCAN", "program": "dft", "energy_above_hull_meV_per_atom": 4, "magnetic_order": "none"}, "notes_on_the_results": {"notes": ["Every transition is moved up by 1.15 eV, which makes the least direct gap 2.76 eV, as in HSE06. The band gap in HSE06 is 2.73 eV, and without phonons nothing is absorbed between the two.", "The transition across r²SCAN's least direct gap, at the zone-boundary point k = (0.5, 0.5, −0.5), is forbidden or nearly so: its Kane energy 2|p|²/m is under 0.01 eV. No transition at that point up to 3.0 eV higher has a mean Kane energy of 1 eV.", "Direct absorption that is under 1 per μm, but can still matter in a thick piece, begins at the least direct gap of 2.76 eV.", "Some polarisation reaches 1 per μm at 3.07 eV, and at 3.24 eV all of them do, a spread of 0.17 eV. The first polarisation lies at 21° from a and the last along c, 76° apart.", "Up to 10 eV, the mean ε₂, smoothed, has peaks of 15 at 3.9 eV and 7.3 at 6.8 eV.", "Sunlight (AM1.5G) offers 3.7 mA/cm² above the band gap of 2.73 eV, of which a film 500 nm thick on a mirror, with no reflection at its front, absorbs 1.6. With only the radiative loss of a perfect absorber with that gap, a film's efficiency would be 3.6%.", "Spin–orbit coupling, which is left out, narrows the least direct gap by 0.14 eV, and may move the onsets by as much. The Abbe number would be lower, with the edge so near to blue light."]}, "run_times": {"this_property": ["HSE06 single point with band energies (10 atoms, 4×4×4 k-mesh, bands at 4 k-points): 15 s on 16 vCPUs (AMD EPYC).", "r²SCAN single point with independent-particle optics, 2 runs (10 atoms, 5×5×5 k-mesh): 12 s (1 k-point for the optics, 35 empty bands) and 10 min (49 empty bands) on 4 vCPUs (AMD EPYC).", "Together these used 46 vCPU-minutes."]}}